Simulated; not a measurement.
{"formula": "BaCu2S2", "space_group": "I4/mmm", "property": "effective masses", "method": {"name": "r²SCAN without spin–orbit coupling or phonons, as the bare bands' conductivity masses, averaged over each edge's carriers at 300 K", "program": "The DFT code and BoltzTraP2 26.3.1"}, "notes": ["A carrier's mass is the harmonic mean over directions.", "The distance to the next band is the least at one k-point, among the states within 0.1 eV of the edge.", "Spin–orbit coupling splits a degenerate valence top, and can make the holes' density-of-states mass lighter.", "The remaining notes are on the crystal's structure and ground state.", "A real form can lie above another if it is made at high pressure or temperature. DFT can also misrank two forms, as r²SCAN puts rutile above anatase, and hcp Co above bcc.", "r²SCAN puts Cu's and Ag's filled d levels too high, so such a compound's gap is typically 0.6 to 1.1 eV too narrow, and can close."], "caution": "Some of these results are doubtful; see the notes after them.", "structure": {"cell": {"a": 3.888, "c": 12.642}, "sites": [["Ba", "2a", 0, 0, 0], ["Cu", "4d", 0, 0.5, 0.25], ["S", "4e", 0, 0, 0.3598]], "relaxed_in": "r²SCAN", "starting_structure": "a calculated one from the Materials Project"}, "values": {"electron_mass_mₑ": 0.33, "electron_masses_by_direction_mₑ": {"in the ab plane": 0.23, "along c": 2.9}, "electron_density_of_states_mass_mₑ": 0.48, "effective_density_of_conduction_states_at_300_K_per_cm3": 8.4e+18, "conduction_bottom_at": "Γ", "distance_to_the_next_conduction_band_eV": 1.21, "hole_mass_mₑ": 1.5, "hole_masses_by_direction_mₑ": {"in the ab plane": 1.2, "along c": 3.9}, "hole_density_of_states_mass_mₑ": 3.9, "effective_density_of_valence_states_at_300_K_per_cm3": 1.9e+20, "valence_top_at": "Γ", "distance_to_the_next_valence_band_eV": 0.0}, "ground_state": {"method": "r²SCAN", "program": "dft", "energy_above_hull_meV_per_atom": 12, "magnetic_order": "none"}, "notes_on_the_results": {"notes": ["Two bands meet at the valence top.", "The gap of these bands, 0.74 eV, is well under HSE06's with spin–orbit coupling, 1.44, so a light band's mass is probably too light.", "The remaining notes are on the crystal's structure and ground state.", "Another structure of this formula, a measured one (COD 1521193) in space group Pnma, lies 9 meV per atom below the crystal."], "on_the_method": {"known_error": "These bands' gap is far from HSE06's, which our tests don't cover, and a light band's mass can then be off by a factor of two or more."}}, "run_times": {"this_property": ["r²SCAN single point with band energies, 7 runs (5 atoms, 243 k-points): from 3 s (bands at 1 k-point) to 11 s (bands at 320 k-points) on 4 vCPUs (Intel Xeon), summing to 55 s.", "BoltzTraP2, band interpolation and Boltzmann transport (5 atoms, 4 bands, 632 irreducible k-points): 29 s on 4 vCPUs (AMD EPYC).", "Together these used 5.6 vCPU-minutes."]}}